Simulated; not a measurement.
{"formula": "Pt6AlSn", "space_group": "P4/mmm", "property": "Mössbauer parameters", "of": {"nucleus": "119Sn"}, "method": {"name": "r²SCAN", "program": "dft", "known_error": "In our tests its isomer shifts missed 27 measured ones by 0.12 mm/s on average, and its splittings were typically a quarter off, and too large for tin(II)."}, "notes": ["The parameters are for atoms at rest. Velocities are for the γ ray of 23.87 keV. The splitting has the sign of eQVzz, for the excited level's tabulated quadrupole moment Q of −132 mb (Stone, IAEA, INDC(NDS)-0833, 2021).", "The isomer shift is against CaSnO₃ or SnO₂, from the density at the nucleus by a straight line that is fitted to the measured shifts of 27 sites. How well it ranks similar crystals hasn't been tested.", "Spin–orbit coupling is left out, which can move the gradients at and beside Pt and Sn. In our tests it moved some heavy elements' by next to nothing, and Bi's in Bi₂Se₃ by over half."], "structure": {"cell": {"a": 3.955, "c": 7.932}, "sites": [["Pt", "1a", 0, 0, 0], ["Pt", "1b", 0, 0, 0.5], ["Pt", "4i", 0, 0.5, 0.2383], ["Al", "1c", 0.5, 0.5, 0], ["Sn", "1d", 0.5, 0.5, 0.5]], "relaxed_in": "r²SCAN", "starting_structure": "a calculated one from the Alexandria database"}, "values": {"sites": {"Sn": {"isomer_shift_mm_per_s": 1.51, "quadrupole_splitting_mm_per_s": -0.23, "Vzz_1e21_V_per_m2": 2.83, "asymmetry": 0, "Vzz_axis": "along c"}}}, "ground_state": {"method": "r²SCAN", "program": "dft", "energy_above_hull_meV_per_atom": 1, "magnetic_order": "none"}, "notes_on_the_results": {"notes": ["By Löwdin's projections, Sn's valence shell holds 1.47 s and 2.58 p electrons, of which the p orbital along the axis of Vzz holds 0.84 electrons, and the two across it 0.87 each on average. These counts move charge from anions to cations, so they compare only between sites with like neighbours, and to about 0.03 electron. In our tests an imbalance of under 0.2 electron followed the gradient poorly. In a few test crystals an s electron was worth about +3.6 mm/s of shift, and a p electron −0.4."]}, "run_times": {"this_property": ["r²SCAN single point with electric field gradients (8 atoms, 3,150 k-points): 14 s on 16 vCPUs (AMD EPYC).", "r²SCAN single point with electric field gradients (8 atoms, 1,536 k-points): 29 s on 4 vCPUs (AMD EPYC).", "r²SCAN single point (8 atoms, 810 k-points): 24 s on 4 vCPUs (AMD EPYC).", "Together these used 7.3 vCPU-minutes."]}}